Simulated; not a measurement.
{"formula": "AgF2", "space_group": "Pbca", "property": "relaxed structure and formation energy", "method": {"name": "r²SCAN", "program": "dft", "known_error": "On oxides and halides in our tests, it missed measured formation enthalpies by 0.07 eV per atom and volumes by 1% on average. Its competing phases and elements may have used any of our builds. Put on one zero, their energies agreed within 0.13 meV per atom in nine of ten, but about one magnetic run in fifty ended in another state."}, "notes": ["A learned potential took the relaxation's first steps, and DFT finished it. No distortion of lower symmetry was looked for, except any that an order of spins or orbitals brings, so the crystal may be unstable against one.", "The hull is built from a list of measured and predicted phases of these elements, in the same method. Most of those were relaxed by a learned potential and then loosely by DFT, which in a few left the potential's cell as it was.", "In our tests the cohesive energies of 22 transition metals missed by 0.4 eV per atom on average, and a compound carries its elements' errors in proportion.", "The formation energy is relative to fcc Ag and F₂ molecules.", "r²SCAN can choose the wrong magnetic order, or give one to a crystal that really has none."], "caution": "Some of these results are doubtful; see the notes after them.", "values": {"formation_energy_eV_per_atom": -1.328, "energy_above_hull_meV_per_atom": 0, "cohesive_energy_eV_per_atom": 2.87, "band_gap_eV": 0.74, "gap_is_direct": false, "least_direct_gap_eV": 0.9, "density_g_per_cm3": 5.79, "volume_Å3_per_atom": 13.94, "magnetic_order": "antiferromagnetic", "kind_of_order_is_decided_in_this_method": true, "net_moment_μB_per_formula_unit": 0.0, "dimensions_of_bonding": 3, "is_polar": false, "nearest_neighbours_Å": {"Ag–F": 2.09}, "neighbours": {"Ag": "6 F (2 at 2.09, 2 at 2.10 and 2 at 2.60 Å)", "F": "3 Ag (1 at 2.09, 1 at 2.10 and 1 at 2.60 Å, the nearest two 131° apart)"}, "shortest_distances_of_other_pairs_Å": {"Ag–Ag": 3.81}, "lowest_mixture_of_other_formulas": [{"formula": "Ag3F5", "space_group": "C2/m", "share_of_atoms": 0.533, "formation_energy_eV_per_atom": -1.273, "structure_is_from": "Alexandria"}, {"formula": "Ag2F5", "space_group": "P-1", "share_of_atoms": 0.467, "formation_energy_eV_per_atom": -1.251, "structure_is_from": "the Materials Project"}], "energy_above_that_mixture_meV_per_atom": -66}, "measured": ["Measured at an unlisted temperature: a = 5.101 Å, b = 5.568 Å and c = 5.831 Å (Jesih et al., Zeitschrift für anorganische und allgemeine Chemie, 1990; COD 1509321). The relaxed volume is 1.0% larger. In the measured cell, the relaxed fractional coordinates put every atom within 0.03 Å of its measured place.", "The measured enthalpy of formation is −1.244 eV per atom, at 298 K, from a thermochemical table, taken here to be of the form with space group Pbca (quoted by the CRC Handbook of Chemistry and Physics, 2000).", "The measured magnetic order is antiferromagnetic, at low temperature (quoted by Jezierski et al., arXiv:2402.17399, 2024).", "The measured ordered moment of its Ag atoms is 0.7 μB (quoted by Gawraczyński et al., arXiv:1804.00329, 2018).", "The measured Néel temperature is 163 K, from the magnetic susceptibility, on traces in a powder of AgCoF₅ (Jezierski et al., arXiv:2402.17399, 2024).", "A measured enthalpy of formation is usually for about 298 K, and from the elements in their standard states. It includes zero-point motion and the heat that the compound and its elements take up from 0 K, which a calculated formation energy leaves out.", "A real order can be non-collinear, or repeat over a longer distance than any of the few arrangements that are calculated.", "An ordered moment that is measured by neutrons includes the orbital part, and in an antiferromagnet is lowered by zero-point fluctuations of the spins, while a calculated one is the spin within a sphere.", "Measured: band gap 2.2 eV (alpha-AgF2, ceramic, spectroscopic ellipsometry).", "Measured: density 5.942 g/cm³ (293 K).", "Measured: density 5.942 g/cm³ (orthorhombic).", "Measured: formation enthalpy -370 kJ/mol (298 K).", "Measured: formation enthalpy -360 kJ/mol (298 K).", "Measured: volume 13.59 Å³/atom (diffraction).", "Measured: volume 13.80 Å³/atom (diffraction)."], "structure": {"cell": {"a": 5.145, "b": 5.622, "c": 5.782}, "sites": [["Ag", "4a", 0, 0, 0], ["F", "8c", 0.1872, 0.1978, 0.37]], "relaxed_in": "r²SCAN", "before_relaxation": {"source": "a measured one from the Crystallography Open Database", "space_group": "Pbca", "cell": {"a": 5.101, "b": 5.568, "c": 5.831}, "sites": [["Ag", "4a", 0, 0, 0], ["F", "8c", 0.1846, 0.195, 0.3691]]}}, "notes_on_the_results": {"notes": ["Through its 6 F, Ag shares corners with 12 Ag (Ag–F–Ag 111 to 131°).", "The strongest bonds, judged by their lengths, form layers, but the longer bonds between those, of which the shortest is Ag–F at 2.60 Å, add up to enough for the network to count as three-dimensional. They wouldn't if all were about 0.1 Å longer, so calling it three-dimensional says little about how firmly the layers hold.", "Another structure of this formula, one from the Materials Project in space group Cmce, lies 2 meV per atom above the crystal, which counts as a tie, and has nearly the same volume.", "The band gap is indirect, from the zone-boundary point k = (0.5, 0.5, 0.5) to a point near k = (0.14, 0.48, 0.15). The least direct gap lies at a point near k = (0.35, 0.4, 0.31). Here k is in the reciprocal axes of the conventional cell.", "Without a U, the gap in r²SCAN of a compound with moments on an open d shell can be several times too narrow."]}, "run_times": {"relaxation_and_ground_state": ["r²SCAN single point, 6 runs (12 atoms): from 9 s (160 k-points, light settings) to 15 s (210 k-points, spin-polarised, light settings) on 4 vCPUs (AMD EPYC), summing to 75 s.", "r²SCAN single point, 14 runs (spin-polarised, light settings): from 6 s (12 atoms, 160 k-points) to 15 s (24 atoms, 105 k-points) on 16 vCPUs (AMD EPYC), summing to 2.4 min.", "r²SCAN relaxation, 4 runs (12 atoms, spin-polarised): from 12 s (504 k-points, 2 steps) to 20 s (240 k-points, 10 steps) on 16 vCPUs (AMD EPYC), summing to 63 s.", "r²SCAN single point with band energies, 4 runs (12 atoms, 240 k-points, spin-polarised): from 10 s (bands at 10 k-points) to 20 s (bands at 227 k-points) on 16 vCPUs (AMD EPYC), summing to 53 s.", "Together these used 74 vCPU-minutes."]}}